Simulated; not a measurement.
{"formula": "MgPtSi", "space_group": "Pnma", "property": "Seebeck coefficient against doping and temperature", "of": {"carriers": "holes"}, "method": {"name": "Boltzmann equation at a constant relaxation time, on r²SCAN's bands with spin–orbit coupling", "program": "The DFT code and BoltzTraP2 26.3.1", "known_error": "In our tests on six undoped semimetals at 300 K, it had the wrong sign in four, and missed the measured coefficients by 9 to 177 μV/K. In later tests with the DFT code on ScAs and WSi₂, whose bands overlap by over 1 eV, it had the right signs, and missed their small coefficients by up to 7 μV/K. Our only test on a doped crystal whose bands overlap by over 0.1 eV in r²SCAN was Cu₃SbSe₄, which is really a semiconductor, and there it missed measured coefficients by up to 340 μV/K."}, "notes": ["Each mass is that of one parabolic band with as many holes and the same conductivity or Seebeck coefficient. Those are of the holes alone, and count the undoped crystal's own among them.", "The values without an axis are for grains of all orientations side by side.", "While one sign of carrier conducts, the coefficient depends on how the relaxation time changes with energy, and not on its length. The second set of values has scattering in proportion to the density of states, which in doped crystals missed measurements by more, nearly always falling short, and sometimes had the wrong sign. Among undoped semimetals it had the measured sign in CoSi, NbP, NbAs, TaAs and ScAs, but on r²SCAN's bands not in Fe₂VAl.", "Doping only moves the Fermi level in the static crystal's bands, which is crude at 10²¹ per cm³. Phonon drag and polarons are left out, and whether the crystal can be so doped or so heated isn't calculated."], "caution": "Some of these results are doubtful; see the notes after them.", "values": {"seebeck_coefficient_microvolt_per_K": null}, "structure": {"cell": {"a": 6.526, "b": 4.087, "c": 7.199}, "sites": [["Mg", "4c", 0.0067, 0.25, 0.1824], ["Pt", "4c", 0.1755, 0.25, 0.5665], ["Si", "4c", 0.2988, 0.25, 0.8819]], "relaxed_in": "r²SCAN", "starting_structure": "a calculated one from the Materials Cloud three-dimensional crystals database, as copied in the data set Massive Atomic Diversity"}, "ground_state": {"method": "r²SCAN", "program": "dft", "energy_above_hull_meV_per_atom": 2, "magnetic_order": "none"}, "notes_on_the_results": {"notes": ["The interpolation puts a band edge 54 meV beyond every calculated level, which is more than our check allows. So the figures are only a guide, and aren't counted as this crystal's values.", "The undoped crystal's own electrons and holes change the coefficient by 10 μV/K or more up to 10²¹ per cm³ at 300 K, up to 10²¹ at 600 K and up to 10²¹ at 900 K, and the second set's often at heavier doping and lower temperature too. Those values, of which some even have their sign reversed, hang on the overlap, and on giving electrons and holes the same relaxation time.", "The bands have an overlap of 2.15 eV, against an overlap of 2.24 eV without spin–orbit coupling. A narrow gap or an overlap can change much with the method, and these results with it.", "Within 0.3 eV of their top, the valence bands have maxima at a point near k = (0.42, 0, 0) (2 valleys). Here k is in the reciprocal axes of the conventional cell. Valleys with a barrier of under 15 meV between them count as one.", "BoltzTraP2 interpolated the bands from 801 k-points that symmetry leaves distinct, and misses further points in and around the overlap by about 11 meV.", "If the real crystal has a gap, even HSE06 may leave it too narrow or closed, since the structure was relaxed without one, which can move the bonds that set it.", "The undoped values hang on the overlap, and the coefficient above all on the assumption that electrons and holes have the same relaxation time. At 300, 600 and 900 K the two sets disagree even in its sign, so the bands alone don't settle it.", "No doping that was calculated gives the coefficient the carriers' own sign, so they have no power factor."]}, "run_times": {"this_property": ["r²SCAN+SOC single point with band energies, 4 runs (12 atoms, 280 k-points): from 31 s (bands at 52 k-points) to 65 s (bands at 281 k-points) on 16 vCPUs (AMD EPYC), summing to 3.4 min.", "BoltzTraP2, band interpolation and Boltzmann transport (12 atoms, 12 bands, 801 irreducible k-points): 18 s on 4 vCPUs (Intel Xeon).", "BoltzTraP2, band interpolation and search for valleys (12 atoms, 12 bands, 801 irreducible k-points): 16 s on 4 vCPUs (Intel Xeon).", "Together these used 57 vCPU-minutes."]}}